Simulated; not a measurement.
{"formula": "Mg3Rh3Ga2B", "space_group": "P-62m", "property": "relaxed structure and formation energy", "method": {"name": "r²SCAN", "program": "dft", "known_error": "On alloys and other crystals with few anions or none in our tests, it missed measured formation enthalpies by 0.05 eV per atom and volumes by 1.5% on average. Its competing phases and elements may have used any of our builds. Put on one zero, their energies agreed within 0.13 meV per atom in nine of ten, but about one magnetic run in fifty ended in another state."}, "notes": ["A learned potential took the relaxation's first steps, and DFT finished it. No distortion of lower symmetry was looked for, except any that an order of spins or orbitals brings, so the crystal may be unstable against one.", "The hull is built from a list of measured and predicted phases of these elements, in the same method. Most of those were relaxed by a learned potential and then loosely by DFT, which in a few left the potential's cell as it was.", "In our tests the cohesive energies of 22 transition metals missed by 0.4 eV per atom on average, and a compound carries its elements' errors in proportion.", "The states at the Fermi level are averaged over about 0.1 eV.", "Our list of phases has no other structure of this formula, so none was compared."], "values": {"formation_energy_eV_per_atom": -0.514, "energy_above_hull_meV_per_atom": 66, "cohesive_energy_eV_per_atom": 4.22, "band_gap_eV": 0.0, "states_at_fermi_level_per_eV_per_atom": 0.3, "unenhanced_sommerfeld_coefficient_mJ_per_K2_per_mol_of_atoms": 0.71, "density_g_per_cm3": 6.97, "volume_Å3_per_atom": 14.07, "magnetic_order": "none", "dimensions_of_bonding": 3, "is_polar": false, "nearest_neighbours_Å": {"Rh–B": 2.27, "Mg–B": 2.53, "Rh–Ga": 2.64}, "neighbours": {"Mg": "1 B at 2.53 Å, 4 Ga at 2.67 Å, 6 Rh (4 at 2.72 and 2 at 3.08 Å) and 2 Mg at 3.16 Å", "Rh": "2 B at 2.27 Å (88° apart), 2 Ga at 2.64 Å, 6 Mg (4 at 2.72 and 2 at 3.08 Å) and 2 Rh at 2.83 Å", "Ga": "3 Rh at 2.64 Å, 6 Mg at 2.67 Å and 2 Ga at 3.16 Å", "B": "6 Rh at 2.27 Å and 3 Mg at 2.53 Å [BRh₆Mg₃ tricapped trigonal prism]"}, "lowest_mixture_of_other_formulas": [{"formula": "Mg3Rh2Ga2", "space_group": "R-3m", "share_of_atoms": 0.588, "formation_energy_eV_per_atom": -0.551, "structure_is_by_analogy": true}, {"formula": "Mg2Rh5GaB2", "space_group": "P4/mbm", "share_of_atoms": 0.207, "formation_energy_eV_per_atom": -0.709, "structure_is_from": "Alexandria"}, {"formula": "Mg2RhB6", "space_group": "Pbam", "share_of_atoms": 0.105, "formation_energy_eV_per_atom": -0.3, "structure_is_from": "OQMD"}, {"formula": "MgRh3Ga2", "space_group": "P-3m1", "share_of_atoms": 0.101, "formation_energy_eV_per_atom": -0.778, "structure_is_by_analogy": true}], "energy_above_that_mixture_meV_per_atom": 66}, "structure": {"cell": {"a": 6.803, "c": 3.16}, "sites": [["Mg", "3f", 0.3715, 0, 0], ["Rh", "3g", 0.7598, 0, 0.5], ["Ga", "2d", "1/3", "2/3", 0.5], ["B", "1a", 0, 0, 0]], "relaxed_in": "r²SCAN", "before_relaxation": {"source": "a calculated one from the Alexandria database", "space_group": "P-62m", "cell": {"a": 6.864, "c": 3.183}, "sites": [["Mg", "3f", 0.3704, 0, 0], ["Rh", "3g", 0.7594, 0, 0.5], ["Ga", "2d", "1/3", "2/3", 0.5], ["B", "1a", 0, 0, 0]]}}, "notes_on_the_results": {"notes": ["The formation energy is relative to hcp Mg, fcc Rh, α-Ga and α-rhombohedral B.", "No lower state came from starting with parallel spins."]}, "run_times": {"relaxation_and_ground_state": ["The learned potential PET-MAD, first guess at the structure, which DFT may not use (9 atoms): 19 s on 4 vCPUs (AMD EPYC).", "r²SCAN single point, 5 runs (9 atoms): from 8 s (275 k-points, light settings) to 20 s (1,024 k-points) on 4 vCPUs (AMD EPYC), summing to 69 s.", "r²SCAN relaxation (9 atoms, 432 k-points, 6 steps): 21 s on 4 vCPUs (AMD EPYC).", "r²SCAN single point with band energies (9 atoms, 468 k-points, bands at 172 k-points): 12 s on 16 vCPUs (AMD EPYC).", "Together these used 10 vCPU-minutes."]}}